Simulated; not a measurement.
{"formula": "AgTeO2(NO3)", "space_group": "Pbcn", "property": "band gap", "method": {"name": "HSE06, without phonons or spin–orbit coupling, but for the values that name the coupling", "program": "dft", "known_error": "In our tests on 80 compounds of Cu or Ag, HSE06 missed the measured gap by 0.35 eV on average, and was usually too narrow."}, "notes": ["HSE06's band edges were sought on its k-mesh, at points where the ground state's bands lie at or near their edges, and where its own levels pointed to a narrower gap. So a place that symmetry doesn't fix is usually taken from those bands, and is only rough.", "The change that spin–orbit coupling makes to the gap is from HSE06 made self-consistent with it.", "Coordinates of k are in the reciprocal axes of the conventional cell."], "values": {"band_gap_eV": 3.61, "gap_type": "direct", "valence_top_at": "near k = (0.48, 0.08, 0)", "conduction_bottom_at": "near k = (0.48, 0.08, 0)", "least_direct_gap_eV": 3.61, "band_gap_with_spin_orbit_eV": 3.54, "least_direct_gap_with_spin_orbit_eV": 3.54}, "structure": {"cell": {"a": 5.561, "b": 14.187, "c": 5.316}, "sites": [["Ag", "4c", 0, 0.1168, 0.25], ["N", "4c", 0, 0.7567, 0.25], ["Te", "4c", 0, 0.4381, 0.25], ["O", "4c", 0, 0.846, 0.25], ["O", "8d", 0.144, 0.2864, 0.6113], ["O", "8d", 0.2056, 0.4772, 0.9369]], "relaxed_in": "r²SCAN", "starting_structure": "a measured one from the Crystallography Open Database"}, "ground_state": {"method": "r²SCAN", "program": "dft", "energy_above_hull_meV_per_atom": 15, "band_gap_eV": 2.46, "band_gap_with_spin_orbit_eV": 2.38, "magnetic_order": "none"}, "run_times": {"this_property": ["HSE06 single point with band energies, 2 runs (32 atoms): 35 s (12 k-points, bands at 4 k-points) and 49 s (24 k-points, bands at 2 k-points) on 16 vCPUs (AMD EPYC).", "HSE06+SOC single point with band energies (32 atoms, 12 k-points, bands at 4 k-points): 9.1 min on 8 vCPUs (AMD EPYC).", "Together these used 95 vCPU-minutes."]}}